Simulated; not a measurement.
{"formula": "FeIn2PuO8", "space_group": "Cmmm", "property": "band gap", "method": {"name": "HSE06, without phonons or spin–orbit coupling", "program": "dft", "known_error": "We have no test on such magnets, and in our tests on four magnetic dioxides of actinides HSE06 missed the measured gap by 0.3 eV on average."}, "notes": ["Whether the gap is direct is judged in the zone of the magnetic cell, which is twice as large as the crystal's primitive cell and folds its bands.", "Spin–orbit coupling, which is left out, splits a partly filled f shell, and may change this gap markedly.", "The remaining notes are on the crystal's structure and ground state.", "A partly filled 5f shell has several states in r²SCAN, and a calculation can end in one that is up to 0.1 eV per atom above the lowest, with another gap and another ranking of the magnetic orders.", "r²SCAN puts the filled 5f levels of plutonium too high and the empty ones too low, so the real gap may be much wider than r²SCAN's, as it was by 1.5 to 2 eV in our tests of three dioxides.", "r²SCAN+U can choose the wrong magnetic order, or give one to a crystal that really has none."], "caution": "The crystal's structure or ground state is in some doubt; see the notes after the results.", "values": {"band_gap_eV": 2.02, "gap_type": "indirect, but nearly direct", "least_direct_gap_eV": 2.04, "band_gap_with_spin_orbit_eV": null, "sizes_of_the_largest_moments_within_atomic_spheres_μB": {"Fe": 3.95, "Pu": 1.41, "O": 0.11}}, "structure": {"cell": {"a": 6.705, "b": 7.013, "c": 6.453}, "sites": [["Fe", "2a", 0, 0, 0], ["In", "4l", 0, 0.5, 0.2381], ["Pu", "2d", 0, 0, 0.5], ["O", "4g", 0.2866, 0, 0], ["O", "4h", 0.3011, 0, 0.5], ["O", "8n", 0, 0.1826, 0.2618]], "relaxed_in": "r²SCAN+U (U = 2.5 eV on Fe)", "starting_structure": "a calculated one from the Alexandria database"}, "ground_state": {"method": "r²SCAN+U", "program": "dft", "energy_above_hull_meV_per_atom": 79, "band_gap_eV": 1.06, "band_gap_with_spin_orbit_eV": 0.98, "magnetic_order": "antiferromagnetic"}, "notes_on_the_results": {"notes": ["HSE06 with spin–orbit coupling isn't set up here for magnets. The change that the coupling makes in r²SCAN+U would leave a gap of 1.94 eV, but what it does to this partly filled shell there needn't hold in HSE06.", "The remaining notes are on the crystal's structure and ground state.", "The ground state's moments on plutonium are the spins alone, without the orbital moments that spin–orbit coupling brings. The real moments on plutonium, and their order, may be quite different, or they may vanish."]}, "run_times": {"this_property": ["HSE06 single point with band energies, 2 runs (24 atoms, 30 k-points, bands at 6 k-points, spin-polarised): 8.3 to 8.8 min each on 16 vCPUs (AMD EPYC).", "PBEsol+U single point, 2 runs (24 atoms, 12 k-points, spin-polarised): 16 to 18 s each on 4 vCPUs (AMD EPYC).", "PBEsol+U search for the lowest filling of the orbitals (24 atoms, 12 k-points, spin-polarised, light settings): 67 s on 4 vCPUs (AMD EPYC).", "Together these used 4.7 vCPU-hours."]}}